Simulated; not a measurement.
{"formula": "Au2GaSn", "space_group": "Pmmn", "property": "optical response and colour of a metal", "method": {"name": "r²SCAN", "program": "dft", "known_error": "In our tests on 21 metals, its reflectance near 633 nm missed the measured one by 4 percentage points in the median, but by 19 to 28 in copper, TiN and AuAl₂, and in an earlier test by 38 in VN."}, "notes": ["The spectrum is that of independent particles, without local fields or spin–orbit coupling. The free electrons' damping isn't calculated, but taken as 0.1 eV. The transitions between bands are smeared by 0.1 eV, and their lifetimes, which would smooth peaks and dips, are left out.", "A reflectance is a flat surface's at normal incidence, and the colour is that of its mirror reflection in daylight. They and ε are means over polarisations. The film is free-standing and has that mean ε, and the sunlight is AM1.5G. The sphere is far smaller than the wavelength, and a value for a range is a mean over photon energy.", "r²SCAN puts the filled d bands of Au too high, so any transitions from them begin too low, in a true metal by some tenths of an eV.", "The lowest plasmon is taken as the first energy at which ε₁ rises through zero with an ε₂ under 2, or under 5 if that zero is sharp. The strongest peak of energy loss can lie far higher. Over 8 eV ε₁ often grazes zero, so the plasmon can be many eV wide, and another zero could have counted. Its energy hasn't been tested against measurement."], "structure": {"origin_choice": 2, "cell": {"a": 4.12, "b": 5.641, "c": 7.146}, "sites": [["Au", "4e", 0.25, 0.5038, 0.2289], ["Ga", "2a", 0.25, 0.25, 0.9169], ["Sn", "2b", 0.25, 0.75, 0.5845]], "relaxed_in": "r²SCAN", "starting_structure": "a calculated one from the Alexandria database"}, "values": {"unscreened_plasma_energy_of_free_electrons_eV": 6.58, "least_unscreened_plasma_energy_over_polarisations_eV": 5.99, "polarisation_of_plasmon_and_onset": "along a", "lowest_plasmon_eV": 12.15, "interband_onset_eV": null, "reflectance_percent": {"450 nm": 74, "550 nm": 79, "633 nm": 78, "650 nm": 77}, "permittivity_at_633_nm": {"ε1": -25, "ε2": 28}, "interband_ε2": {"0.5 eV": 78, "0.75 eV": 54, "1 eV": 52, "1.25 eV": 50, "1.5 eV": 43, "2 eV": 25, "3 eV": 9.2, "5 eV": 3.8}, "plasmonic_quality_−ε1/ε2_at_633_nm": 0.91, "colour_CIELAB": {"L*": 91, "a*": -1, "b*": 3, "C*": 3}, "sunlight_absorbed_by_an_opaque_piece_percent": 23, "daylight_through_a_10_nm_film_percent": 17, "width_of_hyperbolic_range_eV": 0.0, "absorption_of_a_small_sphere_in_water_um2_per_um3": {"400 to 700 nm": 10, "700 to 1350 nm": 2.6}, "mean_interband_ε2_from_800_to_2500_nm": 53}, "ground_state": {"method": "r²SCAN", "program": "dft", "energy_above_hull_meV_per_atom": 23, "magnetic_order": "none"}, "notes_on_the_results": {"notes": ["The free electrons' plasma energy is 6.58 eV (7.0 along a, 6.0 along b and 6.7 along c). The plasmon is given for light polarised along a, where the crystal conducts best. With the transitions between bands, the lowest plasmon lies at 12.15 eV, where that polarisation's ε₁ rises through zero and ε₂, with the free electrons' part, is 1.3.", "Up to 8 eV, the mean ε₂ of the transitions between bands has a local peak of 4.6 at 5.6 eV. For light polarised along a, the ε₂ of the transitions between bands is already over 1 at 0.3 eV, the lowest energy that is looked at, so no onset is given. A clear window, in which it stays under 1 just above the plasmon, is looked for only where the plasmon lies under 5 eV.", "At 633 nm, depending on the polarisation, it reflects 80% along a, 72% along b and 81% along c, a contrast of 9 points.", "Between 0.5 and 5 eV, a small sphere of it in water absorbs with its most prominent peak at 4.48 eV, where its cross-section for each volume is 145 μm² per μm³ and ε is −3.4 + 2.8i for the polarisation that absorbs most. The sphere's plasmon needs ε₁ near −3.5 and a small ε₂."]}, "run_times": {"this_property": ["r²SCAN single point with independent-particle optics (8 atoms, 360 k-points, 180-point k-mesh for the optics, 116 bands, k·p interpolation between the k-points): 82 s on 4 vCPUs (AMD EPYC)."]}}